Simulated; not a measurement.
{"formula": "LiZnN", "space_group": "F-43m", "property": "relaxed structure and ground state", "method": {"name": "PBE+D3", "program": "dft", "in_general": "The crystal is relaxed with density functional theory in a plane-wave PAW code, using PBE+D3, with spin. That is PBE, a GGA functional, with the D3(BJ) correction for dispersion forces. DFT starts from a learned potential's guess (PET-MAD or PET-OMat) where that lies near the starting structure, and from the starting structure too where the guess goes far. A few collinear magnetic orders are tried wherever a moment survives, and the relaxation keeps the starting symmetry unless such an order lowers it. All this is at 0 K, for perfectly ordered crystals, without zero-point energy, spin–orbit coupling or a Hubbard U."}, "values": {"volume_Å3_per_atom": 9.49, "density_g_per_cm3": 5.03, "formation_energy_eV_per_atom": -0.373, "band_gap_eV": 0.74, "least_direct_gap_eV": 0.74, "magnetic_order": "none"}, "structure": {"cell": {"a": 4.847}, "sites": [["Li", "4a", 0, 0, 0], ["Zn", "4b", 0.5, 0.5, 0.5], ["N", "4c", 0.25, 0.25, 0.25]], "relaxed_in": "PBE+D3", "starting_structure": "a measured one from the Crystallography Open Database", "before_relaxation": {"space_group": "F-43m", "cell": {"a": 4.877}, "sites": [["Li", "4a", 0, 0, 0], ["Zn", "4b", 0.5, 0.5, 0.5], ["N", "4c", 0.25, 0.25, 0.25]]}}, "measured": ["Measured at an unlisted temperature: a = 4.877 Å (Juza and Hund, Naturwissenschaften 33, 121, 1946; COD 1528616). Cells that old were often given in kX units, and so may be 0.2% too short. The relaxed volume is 1.8% smaller."], "notes_on_the_results": {"notes": ["Relaxed LiZnN: space group F-43m, 3 atoms in the primitive cell, 9.49 Å³ per atom, 5.03 g/cm³", "Neighbours: Li has 4 N at 2.10 Å and 6 Zn at 2.42 Å [LiN₄ tetrahedron]. Zn has 4 N at 2.10 Å and 6 Li at 2.42 Å [ZnN₄ tetrahedron]. N has 4 Li at 2.10 Å and 4 Zn at 2.10 Å [NLi₄Zn₄ cube]. The shortest Li–Li distance is 3.43 Å and Zn–Zn 3.43 Å.", "Formation energy: −0.373 eV per atom, from bcc Li (space group Im-3m), hcp Zn (space group P6_3/mmc) and N₂ molecules.", "Magnetism: no moments survive from a start with parallel spins.", "Band gap (PBE+D3): 0.74 eV, direct, at Γ."]}, "run_times": {"this_calculation": ["PBE+D3 single point, 3 runs (3 atoms): from 4 s (7×7×7 k-mesh, spin-polarised) to 4 s (11×11×11 k-mesh) on 4 vCPUs (Intel Xeon), summing to 12 s.", "PBE+D3 relaxation (3 atoms, 9×9×9 k-mesh, 6 steps): 3 s on 4 vCPUs (AMD EPYC).", "PBE+D3 single point with band energies, 2 runs (3 atoms, 9×9×9 k-mesh): 4 s (bands at 2 k-points) and 6 s (bands at 145 k-points) on 4 vCPUs (Intel Xeon).", "s-dftd3, D3 dispersion energies at several volumes (3 atoms): 1 s on 4 vCPUs (Intel Xeon).", "Together these used 1.7 vCPU-minutes."]}}